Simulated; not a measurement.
{"formula": "Co2TiAl", "space_group": "Fm-3m", "property": "Bader charges", "method": {"name": "r²SCAN, with Bader's analysis of the density", "program": "our DFT code", "known_error": "In our tests on over 100 crystals, our DFT code's and VASP's mean charges of an element differed by 0.01 e in the median, and by about 0.3 e at most, in perchlorates, where our DFT code's match a calculation with all the electrons."}, "notes": ["A Bader charge is not an oxidation state: in a salt it's usually smaller, and in an alloy it also counts how the atoms share the space.", "Our own script averages the atoms' charges, and gives any maximum of the density on a bond between two like atoms of a non-metal or metalloid to those atoms.", "Electrons between the atoms, as in an electride, count as an atom's unless the density has a maximum there.", "The remaining notes are on the crystal's structure and ground state.", "r²SCAN can give a metal moments that are too large, or that the real one lacks, and can choose the wrong order."], "caution": "The crystal's structure or ground state is in some doubt; see the notes after the results.", "structure": {"cell": {"a": 5.821}, "sites": [["Co", "8c", 0.25, 0.25, 0.25], ["Ti", "4a", 0, 0, 0], ["Al", "4b", 0.5, 0.5, 0.5]], "relaxed_in": "r²SCAN", "starting_structure": "a calculated one from the Materials Project"}, "values": {"mean_charges_e": {"Co": -1.53, "Ti": 1.37, "Al": 1.7}, "mean_basin_volumes_Å3": {"Co": 16.8, "Ti": 9.2, "Al": 6.4}}, "ground_state": {"method": "r²SCAN", "program": "our DFT code", "energy_above_hull_meV_per_atom": 0, "magnetic_order": "antiferromagnetic"}, "notes_on_the_results": {"notes": ["The remaining notes are on the crystal's structure and ground state.", "In its magnetic order, a distortion strains the crystal by up to 2.2%, which is averaged out in the structure that is given."]}, "run_times": {"this_property": ["Our DFT code, r²SCAN single point with Bader charges (8 atoms, 2,048 k-points, spin-polarised): 22 s on 16 vCPUs (AMD EPYC)."]}}